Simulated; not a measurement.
{"formula": "NbCo6Ga5", "space_group": "Cmmm", "property": "Bader charges", "method": {"name": "r²SCAN, with Bader's analysis of the density", "program": "our DFT code", "known_error": "In our tests on over 100 crystals, our DFT code's and VASP's mean charges of an element differed by 0.01 e in the median, and by about 0.3 e at most, in perchlorates, where our DFT code's match a calculation with all the electrons."}, "notes": ["Sites are numbered by element in the order of the structure's list, and are given only where an element's atoms differ by 0.05 e or more.", "A Bader charge is not an oxidation state: in a salt it's usually smaller, and in an alloy it also counts how the atoms share the space.", "Our own script averages the atoms' charges, and gives any maximum of the density on a bond between two like atoms of a non-metal or metalloid to those atoms.", "Electrons between the atoms, as in an electride, count as an atom's unless the density has a maximum there.", "The remaining notes are on the crystal's structure and ground state.", "r²SCAN puts the magnetic metals Cr, Fe and Co too low in energy beside many of their compounds, so one that has been made can seem unstable, most of all where that element is among its competing phases.", "r²SCAN can give a metal moments that are too large, or that the real one lacks, and can choose the wrong order."], "values": {"mean_charges_e": {"Nb": 1.1, "Co": -0.38, "Ga": 0.23}, "charges_of_unlike_sites_e": {"Co1": -0.42, "Co2": -0.36, "Ga1": 0.15, "Ga2": 0.22, "Ga3": 0.29}, "mean_basin_volumes_Å3": {"Nb": 12.6, "Co": 12.3, "Ga": 12.0}}, "structure": {"cell": {"a": 4.144, "b": 12.457, "c": 5.673}, "sites": [["Nb", "2a", 0, 0, 0], ["Co", "4l", 0, 0.5, 0.2577], ["Co", "8n", 0, 0.1684, 0.2522], ["Ga", "2d", 0, 0, 0.5], ["Ga", "4i", 0, 0.3345, 0], ["Ga", "4j", 0, 0.3333, 0.5]], "relaxed_in": "r²SCAN", "starting_structure": "a calculated one from the Alexandria database"}, "ground_state": {"method": "r²SCAN", "program": "our DFT code", "energy_above_hull_meV_per_atom": 26, "magnetic_order": "antiferromagnetic"}, "run_times": {"this_property": ["Our DFT code, r²SCAN single point with Bader charges (12 atoms, 576 k-points, spin-polarised): 1.8 min on 16 vCPUs (AMD EPYC)."]}}